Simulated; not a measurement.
{"property": "core-level binding energies and their shifts (XPS)", "surface": "α-cristobalite SiO₂(101) with 4.9 single silanols per nm²", "species": "What this step leaves on the surface.", "step": "First ligand exchange, on α-cristobalite SiO₂(101) with 4.9 single silanols per nm²: SiMe₃(NEt₂) binds at O–H and loses Me as CH₄", "equation": "O–H* + SiMe₃(NEt₂) → O–SiMe₂(NEt₂)* + CH₄", "notation": "A star marks what is bound to the surface. Me is methyl and NEt₂ is diethylamido.", "molecules": ["SiMe₃(NEt₂), (diethylamino)trimethylsilane", "CH₄, methane"], "structure_from": "r²SCAN+rVV10 in our DFT code relaxed it, after a search with a learned potential. In that functional the step's energy is -2.09 eV, where a negative one is downhill. That doesn't show that the step occurs, and the product may have lower forms.", "series": ["Core levels after a step on several surfaces: SiMe₃(NEt₂) binds at X–H and loses Me as CH₄, changing the surface", "Core levels after a step on α-cristobalite SiO₂(101) with 4.9 single silanols per nm²: Si(NEt₂)L₃ binds at O–H and loses L as HL, changing the ligand L", "Core levels after a step on α-cristobalite SiO₂(101) with 4.9 single silanols per nm²: a precursor of Si binds at O–H and loses Me as CH₄, changing the rest of the precursor", "Core levels after a step on α-cristobalite SiO₂(101) with 4.9 single silanols per nm²: SiMe₃(NEt₂) binds at O–H and loses L as HL, changing which ligand L reacts"], "slab": "The slab was cut from the bulk crystal, with two sheets of tetrahedra. Its lowest layers are held at the bulk's places, and their cut bonds are capped with H. Its top was annealed with the learned potential PET-MAD-S 1.6, and r²SCAN+rVV10 then chose among several forms. Here its cell has 64 O, 33 Si, 31 H, 6 C and N in all, on 1.63 nm², which makes 0.61 of the added species per nm².", "definition": "A binding energy is the energy that takes one electron out of that atom's core shell, with the other electrons relaxed and the nuclei held, as in the main line of an X-ray photoelectron spectrum (XPS). It counts from the clean face's vacuum level, with the substrate's own lines held where they are on the clean face, as spectra are aligned in practice. A measured spectrum counts from the sample's Fermi level, and so lies several eV lower, so it's the distances between the lines here, the substrate's included, that compare with one. A shift is this line less the other, so that a positive one is a higher binding energy. Its initial-state part is the change in the depth of the shell's Kohn–Sham level without a hole, and its final-state part is the rest, which is negative where the hole is better screened. Satellites, multiplets and vibrations are left out.", "method": "Plane-wave PAW DFT in VASP 6.6.1, in r²SCAN, HSE06 and PBEsol, all on that one structure, with a cutoff of 450 eV, real-space projectors, Gaussian smearing of 0.05 eV, the Γ point, and the Coulomb kernel cut off across the vacuum. The PAW files are O, Si_GW, H, C and N_GW. Each energy is the difference of two self-consistent total energies, with and without the hole (ΔSCF). The hole is spherical and has no spin, and the rest of the core is frozen. The runs have no spin. The electron leaves the slab. Our own classical correction turns the thin slab, with a hole in every cell, into a thick solid with one hole. It treats the hole as a charge in a layered dielectric (after Komsa and Pasquarello, Phys. Rev. Lett. 110, 095505, 2013), whose permittivity is the slab's own answer to a field in r²SCAN. With a hole the bands' fillings are held, with few or no empty bands, so VASP's warnings of too few bands and of their order are expected. The energy is minimised until a step gains under 3 meV, or for at most 16 steps (twice, if those still gain over 30), in PBEsol from the ground state's orbitals, and then in each other functional from the last one's. That aims at the state which grows out of the ground state, though where the hole pulls an empty level down, electrons can drift into it. Charges are Bader's, from critic2, and count the hole's own. They're only a rough guide to a shift, since a hole makes its atom's basin swell, and the border between two atoms of one element moves easily. So a species' gain of Bader electrons overstates what the hole draws from the slab, most of all where its atom is bonded to the surface. A bond here is a distance within about 0.4 Å of the sum of two covalent radii. For H that is 0.3 Å, so a line's fragment may be named without an H that bridges to the surface.", "scale": "The calculation gives only differences, so each functional is made to match one measured line of each element, which no shift depends on: Si 2p3/2 at 107.1 eV in SiH4 gas (our estimate from the 107.3 eV that Ozaki et al., 2016 give for Si 2p, which we take for the doublet's centre); N 1s at 405.52 eV in NH3 gas (as given by Jana and Herbert, 2023); C 1s at 290.84 eV in CH4 gas (as given by Wang and Chong, 2025); O 1s at 539.9 eV in H2O gas (as given by Ozaki et al., 2016).", "known_errors": "Our lab check was on OH, water and small molecules on oxides, half of them on TiO₂. r²SCAN missed 14 measured shifts between two lines of one element in one sample by 0.30 eV on average, or 11% of their mean size (HSE06 by 0.31 eV and PBEsol by 0.29 eV), and by 1.1 at most, and had the right sign in 14 of the 14 of 0.2 eV or more. It missed 4 distances between lines of unlike elements by 0.34 eV on average, or 0.16% (HSE06 by 0.26 eV and PBEsol by 0.53 eV), and by 0.5 at most. That met our own marks. It had no case like this one, with such a species on this sort of substrate, so these values' errors may be larger. On the molecules by which we chose the PAW files, r²SCAN's shifts differed on average from those of all-electron PySCF, whose whole core relaxes, by 0.18 eV for Si (7%; 6 molecules; 0.11 eV in the final-state part alone), 0.04 eV for N (1%; 8 molecules; 0.02 eV in the final-state part alone), 0.05 eV for C (1%; 10 molecules; 0.03 eV in the final-state part alone) and 0.03 eV for O (2%; 8 molecules; 0.05 eV in the final-state part alone). In tests on a few insulators and semiconductors, a line moved by 0.03 eV on average and 0.16 at most with the holes twice as far apart, at the same coverage (21 holes, in PBEsol); by 0.03 eV on average and 0.10 at most with a thicker slab (9 holes, in PBEsol); by 0.01 eV on average and 0.08 at most with a finer k-mesh (15 holes, in PBEsol); by 0.03 eV on average and 0.13 at most with a cutoff of 600 eV and exact projectors (9 holes, in r²SCAN). Between our thin slabs of one compound, the distance of the substrate's own lines from each other varies by up to about 0.4 eV (0.7 in SrTiO₃). No shift of a surface species from a free molecule was checked against measurements, and such a one also has the error of the face's vacuum level. The lines are for this coverage, and include the field of the species in the other cells. In three PBEsol tests outside metals, a quarter of the coverage moved a line by 0.14 to 0.37 eV, or 14 to 27% of the species' change to the vacuum level. A line also depends on its structure: bonds 0.02 Å shorter moved one molecule's Hf 4f by 0.22 eV.", "substrate": {"about": "Its own lines are of a hole on one atom near the clean slab's middle, which is only 4 Å under its outermost atoms, moved by their initial-state shifts to the mean of that element's atoms there.", "binding_energy_eV": {"Si 2p3/2": {"r²SCAN": 108.64, "HSE06": 108.69, "PBEsol": 108.4}, "O 1s": {"r²SCAN": 537.97, "HSE06": 537.95, "PBEsol": 537.94}}, "electronic_permittivity_in_the_slab's_middle_in_r²SCAN": 2.2, "change_of_the_vacuum_level_from_the_clean_face's_in_r²SCAN_eV": -0.65}, "lines": [{"line": "Si 2p3/2", "atom": "Si1", "which_is": "Si in C6H16NSi, bonded to N and 2 C, and to O of the surface", "atoms_like_it_with_itself": 1, "bond_lengths_ang": {"N": [1.77], "C": [1.85, 1.86], "surface O": [1.64]}, "height_over_the_clean_face's_outermost_heavy_atom_ang": 1.6, "binding_energy_eV": {"r²SCAN": 106.92, "HSE06": 106.96, "PBEsol": 106.84}, "shifts": [{"from": "the substrate's own line", "eV": {"r²SCAN": -1.72, "HSE06": -1.73, "PBEsol": -1.56}, "initial-state_part_in_r²SCAN_eV": -1.36, "final-state_part_in_r²SCAN_eV": -0.36}, {"from": "free SiMe3(NEt2)'s Si bonded to N and 3 C", "eV": {"r²SCAN": 1.16, "HSE06": 1.18, "PBEsol": 1.08}, "initial-state_part_in_r²SCAN_eV": 1.62, "final-state_part_in_r²SCAN_eV": -0.46}], "in_r²SCAN": {"bader_charge_without_and_with_the_hole_e": [2.97, 2.48], "species'_gain_of_bader_electrons_with_the_hole": 0.21, "correction_for_the_hole's_images_already_included_eV": 2.24}}, {"line": "N 1s", "atom": "N2", "which_is": "N in C6H16NSi, bonded to 2 C and Si", "atoms_like_it_with_itself": 1, "bond_lengths_ang": {"C": [1.48, 1.49], "Si": [1.77]}, "hydrogen_bonds": ["accepted from O, 1.62 Å from the H"], "height_over_the_clean_face's_outermost_heavy_atom_ang": 1.7, "binding_energy_eV": {"r²SCAN": 404.2, "HSE06": 404.27, "PBEsol": 404.35}, "shifts": [{"from": "free SiMe3(NEt2)'s N bonded to 2 C and Si", "eV": {"r²SCAN": 0.82, "HSE06": 0.83, "PBEsol": 0.81}, "initial-state_part_in_r²SCAN_eV": 1.52, "final-state_part_in_r²SCAN_eV": -0.7}], "in_r²SCAN": {"bader_charge_without_and_with_the_hole_e": [-1.49, -1.32], "species'_gain_of_bader_electrons_with_the_hole": 0.13, "correction_for_the_hole's_images_already_included_eV": 2.27}}, {"line": "C 1s", "atom": "C3", "which_is": "C in C6H16NSi, bonded to 2 H, N and C", "atoms_like_it_with_itself": 2, "bond_lengths_ang": {"H": [1.09, 1.1], "N": [1.49], "C": [1.52]}, "height_over_the_clean_face's_outermost_heavy_atom_ang": 1.8, "binding_energy_eV": {"r²SCAN": 291.16, "HSE06": 291.2, "PBEsol": 291.15}, "shifts": [{"from": "free SiMe3(NEt2)'s C bonded to 2 H, N and C", "eV": {"r²SCAN": 0.03, "HSE06": 0.05, "PBEsol": 0.0}, "initial-state_part_in_r²SCAN_eV": 0.7, "final-state_part_in_r²SCAN_eV": -0.67}], "in_r²SCAN": {"bader_charge_without_and_with_the_hole_e": [0.32, -0.76], "species'_gain_of_bader_electrons_with_the_hole": 0.07, "range_of_the_like_atoms'_initial-state_shifts_from_this_one_eV": [0.0, 0.23], "correction_for_the_hole's_images_already_included_eV": 2.26}}, {"line": "C 1s", "atom": "C4", "which_is": "C in C6H16NSi, bonded to 3 H and Si", "atoms_like_it_with_itself": 2, "bond_lengths_ang": {"H": [1.09, 1.09, 1.09], "Si": [1.86]}, "height_over_the_clean_face's_outermost_heavy_atom_ang": 2.7, "binding_energy_eV": {"r²SCAN": 289.94, "HSE06": 289.97, "PBEsol": 289.96}, "shifts": [{"from": "free SiMe3(NEt2)'s C bonded to 3 H and Si", "eV": {"r²SCAN": 0.36, "HSE06": 0.38, "PBEsol": 0.33}, "initial-state_part_in_r²SCAN_eV": 0.85, "final-state_part_in_r²SCAN_eV": -0.49}], "in_r²SCAN": {"bader_charge_without_and_with_the_hole_e": [-0.78, -1.43], "species'_gain_of_bader_electrons_with_the_hole": 0.08, "correction_for_the_hole's_images_already_included_eV": 2.32}}, {"line": "C 1s", "atom": "C5", "which_is": "C in C6H16NSi, bonded to 3 H and C", "atoms_like_it_with_itself": 2, "bond_lengths_ang": {"H": [1.09, 1.09, 1.09], "C": [1.52]}, "height_over_the_clean_face's_outermost_heavy_atom_ang": 1.7, "binding_energy_eV": {"r²SCAN": 290.33, "HSE06": 290.35, "PBEsol": 290.31}, "shifts": [{"from": "free SiMe3(NEt2)'s C bonded to 3 H and C", "eV": {"r²SCAN": 0.1, "HSE06": 0.11, "PBEsol": 0.06}, "initial-state_part_in_r²SCAN_eV": 0.7, "final-state_part_in_r²SCAN_eV": -0.6}], "in_r²SCAN": {"bader_charge_without_and_with_the_hole_e": [0.0, -1.09], "species'_gain_of_bader_electrons_with_the_hole": 0.06, "range_of_the_like_atoms'_initial-state_shifts_from_this_one_eV": [0.0, 0.3], "correction_for_the_hole's_images_already_included_eV": 2.25}}, {"line": "O 1s", "atom": "O6", "which_is": "surface O bonded to Si, and to Si of the species", "atoms_like_it_with_itself": 1, "bond_lengths_ang": {"Si": [1.6], "species Si": [1.64]}, "height_over_the_clean_face's_outermost_heavy_atom_ang": 0.0, "binding_energy_eV": {"r²SCAN": 537.59, "HSE06": 537.55, "PBEsol": 537.59}, "shifts": [{"from": "the substrate's own line", "eV": {"r²SCAN": -0.38, "HSE06": -0.41, "PBEsol": -0.35}, "initial-state_part_in_r²SCAN_eV": -0.28, "final-state_part_in_r²SCAN_eV": -0.1}], "in_r²SCAN": {"bader_charge_without_and_with_the_hole_e": [-1.63, -0.91], "correction_for_the_hole's_images_already_included_eV": 2.13}}], "agreement_of_the_functionals": {"shifts_whose_sign_they_agree_on": 5, "shifts_whose_sign_they_disagree_on": 0, "other_shifts_within_0.1_eV_of_zero_in_one_or_more": 2, "their_mean_span": "0.07 eV, or 11% of the shifts' mean size"}, "clean_face's_top_atoms'_binding_energies_in_r²SCAN_eV": ["O bonded to H and Si, 0.3 Å deep: 538.52", "Si bonded to 4 O, 1.4 Å deep: 108.74", "O bonded to 2 Si, 1.3 Å deep: 538.13", "Si bonded to 4 O, 1.8 Å deep: 108.64", "O bonded to 2 Si, 1.9 Å deep: 538.04", "Si bonded to 4 O, 2.3 Å deep: 108.73", "O bonded to 2 Si, 2.9 Å deep: 537.98", "Si bonded to 4 O, 2.9 Å deep: 108.63"], "structure": {"about": "In Å, with z along the outward normal. The atoms with lines are numbered, and the rest of the species and the slab's nearest atoms follow.", "cell_ang": [[12.857, 0.0, 0.0], [-2.052, 12.692, 0.0], [0.0, 0.0, 23.0]], "atoms": ["Si1 0.00 0.00 0.00", "N2 -1.56 -0.82 0.17", "C3 -1.44 -2.30 0.24", "C4 1.30 -0.73 1.10", "C5 -2.76 -3.03 0.14", "O6 0.51 -0.28 -1.53", "H 1.48 -1.78 0.85", "H 1.03 -0.68 2.16", "H 2.24 -0.20 0.97", "C -0.22 1.82 0.25", "H -1.01 2.24 -0.38", "H 0.71 2.33 -0.01", "H -0.46 2.08 1.29", "C -2.53 -0.24 1.11", "C -2.21 -0.46 2.59", "H -2.57 -4.10 0.03", "H -3.38 -2.90 1.03", "H -3.34 -2.72 -0.73", "H -0.93 -2.60 1.16", "H -0.79 -2.60 -0.59", "H -2.59 0.83 0.90", "H -3.52 -0.65 0.88", "H -2.16 -1.52 2.83", "H -1.26 0.00 2.86", "H -2.99 -0.01 3.21", "Si 0.71 0.44 -2.96", "H -2.39 -0.57 -1.20", "O 0.86 -3.83 -1.79", "H -3.20 1.73 -1.67", "O 0.94 -0.69 -4.10", "O -0.64 1.26 -3.33", "O 1.95 1.47 -2.88", "O -3.02 -0.32 -1.97", "O -3.33 2.69 -1.61", "O -2.30 -2.56 -3.33", "H 1.77 -3.64 -1.54", "Si -3.13 -1.16 -3.35", "O -3.46 -4.92 -2.86", "O -4.64 -1.61 -3.68", "O -1.77 4.51 -2.88", "Si -2.40 -4.11 -3.78", "Si 0.62 -4.40 -3.29", "O 3.13 -1.88 -3.32", "Si -3.03 3.50 -2.99"]}, "run_times": ["the ground state of a slab in VASP, in PBEsol and then r²SCAN and then HSE06, with its answer to a field (135 atoms): 1,948 s on 16 vCPUs (AMD EPYC).", "a core hole of a slab in VASP, in PBEsol and then r²SCAN and then HSE06, 6 runs (135 atoms): 610 to 1,151 s each on 16 vCPUs (AMD EPYC, Intel Xeon)."]}